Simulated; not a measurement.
{"formula": "Mn3GeN", "space_group": "I4/mcm", "property": "electric field gradients and quadrupole couplings", "method": {"name": "r²SCAN", "program": "dft", "known_error": "In our tests on 74 crystals, none a known magnet or with a U, 83 quadrupole couplings lay typically 10% from the measured ones, but small ones can be far off, and in four salts with nearly degenerate d orbitals Fe's Mössbauer splittings were mostly 1.6 to 3 times too large."}, "notes": ["The gradients are for atoms at rest. Vzz is the tensor's principal value of largest size. A coupling is the size of eQVzz/h, for the isotope's tabulated quadrupole moment Q (Stone, IAEA, INDC(NDS)-0833, 2021). A site's number counts its element's sites in the structure's order.", "The gradients are those of the magnetic state, whose order, uneven filling of the orbitals or slight distortion can give a site a gradient or an asymmetry that the structure's symmetry forbids. Where it makes a site's atoms differ, the largest is given. An NQR line leaves out the hyperfine field of that order, which would split it.", "The remaining notes are on the crystal's structure and ground state.", "r²SCAN can give a metal moments that are too large, or that the real one lacks, and can choose the wrong order.", "r²SCAN's large moments on Mn made several metals' volumes over 5% too large in our tests."], "caution": "Some of these results are doubtful; see the notes after them.", "structure": {"cell": {"a": 5.534, "c": 8.19}, "sites": [["Mn", "4a", 0, 0, 0.25], ["Mn", "8h", 0.201, 0.701, 0], ["Ge", "4b", 0, 0.5, 0.25], ["N", "4c", 0, 0, 0]], "relaxed_in": "r²SCAN", "starting_structure": "a calculated one from the Materials Project"}, "values": {"sites": {"Mn1": {"Vzz_1e21_V_per_m2": -5.62, "asymmetry": 0.0, "Vzz_axis": "along c (towards a neighbouring N)", "isotope": "55Mn", "quadrupole_coupling_size_MHz": 44.8, "highest_NQR_line_MHz": 13.4}, "Mn2": {"Vzz_1e21_V_per_m2": -5.56, "asymmetry": 0.67, "Vzz_axis": "at right angles to c (towards a neighbouring N)", "isotope": "55Mn", "quadrupole_coupling_size_MHz": 44.3, "highest_NQR_line_MHz": 12.4}, "Ge": {"Vzz_1e21_V_per_m2": -0.26, "asymmetry": 0.0, "isotope": "73Ge", "quadrupole_coupling_size_MHz": 1.24, "highest_NQR_line_MHz": 0.206}, "N": {"Vzz_1e21_V_per_m2": 0.24, "asymmetry": 0.0, "isotope": "14N", "quadrupole_coupling_size_MHz": 0.118, "highest_NQR_line_MHz": 0.088}}}, "ground_state": {"method": "r²SCAN", "program": "dft", "energy_above_hull_meV_per_atom": 9, "magnetic_order": "ferrimagnetic"}, "notes_on_the_results": {"notes": ["By Löwdin's projections, Mn1's d orbitals hold 5.61 electrons, and dxy + dx²−y² − (dxz + dyz)/2 − dz² is +0.07, with z along the axis of Vzz; Mn2's d orbitals hold 5.63 electrons, and dxy + dx²−y² − (dxz + dyz)/2 − dz² is +0.13, with z along the axis of Vzz. These counts move charge from anions to cations, so they compare only between sites with like neighbours, and to about 0.03 electron. A positive imbalance makes Vzz more positive, but uneven p orbitals, which aren't counted, often outweigh it.", "At Ge and N, a coarser mesh of k-points may change the gradient by up to a quarter, or by 0.04 × 10²¹ V/m² where it is small.", "The remaining notes are on the crystal's structure and ground state.", "The crystal lies 9 meV per atom above another structure of this formula, one built by analogy with a form of V₃GeN, in space group Cmcm."]}, "run_times": {"this_property": ["r²SCAN single point with electric field gradients, 2 runs (10 atoms, spin-polarised): 34 s (1,600 k-points) and 64 s (15×15×15 k-mesh) on 16 vCPUs (AMD EPYC).", "r²SCAN single point (10 atoms, 9×9×9 k-mesh, spin-polarised): 77 s on 4 vCPUs (AMD EPYC).", "Together these used 31 vCPU-minutes."]}}